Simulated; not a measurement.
{"material": "amorphous Al₃O₃N", "defect": "interstitial Na", "method": "These results are calculated by density functional theory, in the hybrid HSE06 unless a key names another functional. The film is modelled by 6 periodic cells, with no surface, which were chosen from 12 for a low energy and a wide gap. First the learned potential PET-MAD-S 1.6 quenched them from the melt at about 60 K/ps, with springs to keep hot anions from pairing. r²SCAN then aged each by keeping whichever of over 100 local disturbances lowered it, and r²SCAN+rVV10 relaxed it to zero stress. Plain r²SCAN then relaxed its atoms once more. Each site is a random hollow of a cell. The film only relaxes about the defect, and isn't melted or annealed with it, so an impurity that was there during growth may be bonded otherwise. The search can move the defect by a bond or more, and to another place at each charge. Our plane-wave PAW DFT code relaxed each charge at fixed volume and spin, first in r²SCAN (500 eV) from distorted starts and from the neighbouring charges' structures, and then in HSE06 (450 eV) from the best of those, at the k-point (¼, ¼, ¼), with Γ too for the band edges. Spin–orbit coupling and zero-point motion are left out. Charged cells have Kumagai and Oba's correction, and vertical levels that of Gake et al., both in our own code, with the film's dielectric constants from perturbation theory in r²SCAN, at Γ in one to three of its cells.", "known_error": "In our tests, mostly on vacancies, H and main-group guests in oxides and nitrides, a site's thermodynamic level in HSE06 moved by 0.05 eV in VASP at the same structures (root mean square), by 0.2 in a cell four times as large, and by 0.2 with 60% more starts, which moved a mean of six sites by 0.1. Most hardly moved, and a few by 1 eV or more. Those starts moved HSE06's vertical levels by 0.4 eV, and formation energies in both HSE06 and r²SCAN by 0.2, apart from two sites in Si₃N₄. Where we compared them, HSE06's gaps of such cells lay from about 1.5 eV under measured ones (SiO₂ and AlN) to about 1 over (Nb₂O₅), so whether a level near an edge is in a real film's gap isn't settled.", "check_against_measurements": "We found no measured level of an identified defect in an amorphous nitride. In HSE06, eleven vertical levels in amorphous oxides were 0.9 eV from measured absorption, photoemission and detrapping energies (root mean square), which misses our bar of 0.6, though an absorption also has the attraction that these leave out. The error in a change was 1.2 eV, against 2.1 for predicting none. HSE06's thermodynamic levels in two silicate glasses failed against redox potentials in melts: under 80% of pairs were in order, and changes were worse than predicting none. A melt compensates each charge and these cells don't, and the errors follow the defect's charge, by about 1 eV for each unit.", "definitions": "A level is the Fermi level at which two relaxed charges are equal in energy, whatever barrier lies between them. A vertical level keeps the atoms of its first charge, and has no attraction between electron and hole. Each method's edges are its own highest filled and lowest empty levels of the same cell with nothing added. They can be tail states, and they and the film's own traps can lie on the miscoordinated atoms that a fast quench leaves. U is the level at which a charge gains an electron less that at which it loses one. It is given only at sites where every carrier is on or beside the defect, and the spin on the Na changes in both steps with no bond between anions made or broken, so its mean needn't be the difference of the mean levels. A carrier counts as spread if under about half of it lies in a sphere of 15 atoms' volume. So small a cell can't hold a shallow, hydrogen-like state. A state with no unpaired electron is spin-restricted. Each method has its own state of each charge, which is the lowest that it found, except that one with a spread carrier has to be 0.7 eV lower to count, and one with a carrier trapped elsewhere 0.5 eV. Charges that weren't tried can be lower, as the film itself can trap further carriers. A bond is any contact within 0.45 Å of the covalent radii's sum that no third atom bridges at over 80°. Formation energies have the Fermi level at the method's own valence edge, and exchange atoms with bcc Na. They leave out what the glass itself gained, where undoing the defect shows a gain. If the Na held all the change, its formal valence would be the charge. An atom's spin or share is that in its Voronoi cell.", "charges_tried": ["+1", "0"], "site": "5 of 6", "place_angstrom": [9.81, 2.3, 1.17], "the_host_cells_atoms_by_number_of_bonds_in_r2scan": {"Al": {"4": 36, "5": 11, "6": 1}, "N": {"3": 1, "4": 15}, "O": {"2": 4, "3": 42, "4": 2}}, "structure_before_relaxing_made_from_the_r2scan_host": {"lattice_angstrom": [[10.747, 0.063, -0.013], [0.063, 10.607, -0.083], [-0.013, -0.084, 10.771]], "positions_angstrom": {"Al1": [4.97, 9.15, 8.51], "Al2": [7.06, 2.81, 0.68], "Al3": [4.66, 8.44, 1.82], "Al4": [0.0, 4.82, 3.97], "Al5": [1.04, 0.52, 3.96], "Al6": [10.38, 3.43, 6.96], "Al7": [1.44, 8.41, 1.84], "Al8": [4.09, 1.99, 5.47], "Al9": [0.85, 1.63, 9.69], "Al10": [5.42, 4.84, 6.06], "Al11": [10.29, 10.41, 0.1], "Al12": [6.52, 3.32, 3.67], "Al13": [8.09, 8.86, 5.52], "Al14": [4.03, 7.39, 6.82], "Al15": [5.73, 10.06, 4.16], "Al16": [8.5, 2.11, 8.92], "Al17": [7.48, 10.3, 1.66], "Al18": [2.21, 3.86, 5.64], "Al19": [1.38, 2.98, 1.75], "Al20": [2.85, 3.93, 10.62], "Al21": [6.45, 6.98, 9.17], "Al22": [5.55, 5.58, 1.44], "Al23": [3.93, 1.57, 8.52], "Al24": [3.11, 9.58, 5.5], "Al25": [1.36, 7.62, 8.22], "Al26": [2.93, 4.55, 7.99], "Al27": [8.13, 5.8, 4.82], "Al28": [8.09, 5.38, 10.43], "Al29": [6.74, 0.98, 6.61], "Al30": [8.04, 4.92, 7.69], "Al31": [2.77, 5.56, 2.85], "Al32": [5.24, 0.34, 0.28], "Al33": [8.39, 7.1, 2.32], "Al34": [9.85, 7.68, 10.35], "Al35": [8.19, 9.63, 8.49], "Al36": [1.31, 1.1, 6.67], "Al37": [2.24, 10.04, 9.14], "Al38": [3.59, 6.93, 9.96], "Al39": [9.07, 2.25, 4.69], "Al40": [5.78, 6.73, 4.04], "Al41": [5.72, 4.04, 9.25], "Al42": [9.47, 7.08, 7.56], "Al43": [1.74, 6.68, 5.58], "Al44": [10.71, 9.27, 6.23], "Al45": [2.51, 0.35, 1.35], "Al46": [9.08, 4.17, 2.27], "Al47": [4.35, 2.81, 2.24], "Al48": [9.7, 10.02, 3.06], "N49": [9.24, 5.75, 3.33], "N50": [5.91, 3.66, 1.81], "N51": [2.95, 3.99, 1.75], "N52": [4.0, 3.32, 9.25], "N53": [6.61, 4.83, 4.68], "N54": [4.24, -0.02, 9.52], "N55": [9.12, 3.63, 8.21], "N56": [8.16, 6.39, 8.83], "N57": [1.42, 10.25, 5.49], "N58": [4.75, 7.25, 8.58], "N59": [3.85, 3.96, 6.37], "N60": [9.0, 8.8, 7.11], "N61": [6.22, 5.45, 10.39], "N62": [1.72, 5.2, 4.48], "N63": [1.32, 0.25, -0.03], "N64": [2.1, 1.23, 8.31], "O65": [7.52, 2.08, 5.53], "O66": [9.13, 9.28, 9.92], "O67": [1.01, 9.34, 7.9], "O68": [10.09, 1.07, 3.94], "O69": [2.93, 7.86, 5.21], "O70": [4.04, 9.2, 6.99], "O71": [0.74, 9.66, 2.88], "O72": [10.42, 1.7, 6.7], "O73": [3.06, 9.29, 1.68], "O74": [5.86, 9.45, 1.0], "O75": [5.13, 6.57, 5.79], "O76": [7.7, 0.71, 8.09], "O77": [1.78, 1.45, 2.58], "O78": [8.43, 8.83, 2.4], "O79": [6.71, 9.99, 5.69], "O80": [4.35, 7.02, 0.79], "O81": [6.93, 2.8, 9.66], "O82": [8.91, 5.81, 6.4], "O83": [6.84, 1.05, 0.6], "O84": [5.02, 1.48, 6.99], "O85": [0.05, 3.76, 2.51], "O86": [1.3, 4.02, 7.21], "O87": [2.51, 6.42, 7.27], "O88": [9.2, 0.27, 1.57], "O89": [2.66, 5.43, 9.67], "O90": [10.09, 3.72, 5.17], "O91": [0.35, 7.38, 6.38], "O92": [10.68, 6.99, 8.93], "O93": [6.71, 6.59, 2.32], "O94": [8.23, 2.95, 3.2], "O95": [8.49, 3.98, 0.65], "O96": [4.47, 5.87, 3.07], "O97": [2.22, 2.11, 5.33], "O98": [6.73, 0.32, 3.23], "O99": [5.18, 8.48, 3.53], "O100": [2.46, 8.22, 9.53], "O101": [0.21, 8.56, 0.61], "O102": [9.58, 9.32, 4.72], "O103": [4.84, 2.6, 3.97], "O104": [6.29, 4.57, 7.62], "O105": [1.75, 6.79, 2.25], "O106": [9.85, 1.3, 9.79], "O107": [1.32, 3.09, -0.06], "O108": [6.67, 8.85, 8.88], "O109": [7.43, 7.43, 4.73], "O110": [4.07, 1.28, 1.29], "O111": [8.97, 6.67, 0.65], "O112": [4.11, 0.18, 4.8], "Na113": [9.81, 2.3, 1.17]}}, "gap_in_hse06_ev": 4.52, "gap_in_r2scan_ev": 3.7, "levels": [{"charges": "+1/0", "above_valence_edge_in_hse06_ev": 4.64, "below_conduction_edge_in_hse06_ev": -0.12, "above_valence_edge_in_r2scan_ev": 3.96, "notes_on_hse06": ["Here it lies above the conduction edge, so charge 0 is at best metastable.", "Here a carrier lies mainly on the film's atoms beyond the defect's first neighbours at charge 0, in a trap that the film has anyway or that the defect made."]}], "states_in_hse06": [{"charge": "+1", "unpaired_electrons": 0, "lowest_of_the_charges_tried_at_fermi_levels": "throughout the gap", "formation_energy_in_r2scan_ev": -2.18, "correction_included_in_hse06_ev": 0.33, "bonds_of_the_added_Na": "O at 2.04, O at 2.32, O at 2.42, O at 2.43, O at 2.51, O at 2.52 Å", "unpaired_electrons_tried_in_either_method": [0], "starts": {"HSE06": 1, "r²SCAN": 9}, "largest_force_ev_per_angstrom": 0.027, "relaxed_positions_of_atoms_that_moved_over_0.15_angstrom": {"Al11": [10.33, 10.21, 0.05], "Al12": [6.6, 3.22, 3.79], "Al34": [9.79, 7.55, 10.28], "Al46": [9.0, 4.34, 2.35], "O72": [10.36, 1.76, 6.48], "O88": [9.17, 0.07, 1.48], "Na113": [9.74, 2.04, 1.51]}}, {"charge": "0", "unpaired_electrons": 1, "carriers": "some trapped elsewhere in the film", "formation_energy_in_r2scan_ev": 1.78, "bonds_of_the_added_Na": "O at 2.05, O at 2.32, O at 2.42, O at 2.45, O at 2.45, O at 2.48 Å", "atoms_with_most_spin": [{"atom": "Al9", "spin": 0.36, "from_the_added_atom_angstrom": 3.3, "bonds": "O at 1.84, O at 1.91, N at 1.94, N at 2.04 Å"}, {"atom": "Al6", "spin": 0.16, "from_the_added_atom_angstrom": 5.4, "bonds": "N at 1.78, O at 1.81, O at 1.81, O at 1.97 Å"}], "other_minima": [{"uncorrected_energy_over_this_in_hse06_ev": 0.07, "unpaired_electrons": 1, "carriers": "some spread over the cell"}], "unpaired_electrons_tried_in_either_method": [1], "starts": {"HSE06": 3, "r²SCAN": 14}, "largest_force_ev_per_angstrom": 0.037, "relaxed_positions_of_atoms_that_moved_over_0.15_angstrom": {"Al6": [10.45, 3.35, 7.15], "Al9": [0.78, 1.74, 9.55], "Al11": [10.3, 10.3, -0.01], "Al12": [6.65, 3.18, 3.84], "Al19": [1.48, 3.08, 1.82], "Al39": [9.24, 2.23, 4.85], "Al46": [9.02, 4.33, 2.35], "N64": [2.16, 1.14, 8.18], "O72": [10.35, 1.68, 6.44], "O88": [9.18, 0.07, 1.49], "O106": [9.72, 1.3, 9.93], "Na113": [9.77, 2.03, 1.53]}}]}